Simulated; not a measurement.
{"series": "Crystals of V with 2 ligands bound by 5 C", "what_changes": "the ligands, or the crystal's form", "about": "These values are gathered from the members' own records, and the series may have further members that aren't given here. A pair of members is compared in the methods that have both. The methods disagree on it if two put it in opposite orders, each by more than any stated margin, and it's otherwise too close to tell if one is within that margin. Signs are counted likewise. A percentage is null where the mean size is within the margin. Agreement between methods doesn't show that they're right.", "quantities": [{"quantity": "the static energy of sublimation, in kJ/mol", "methods_and_checks": ["Plane-wave PAW DFT in VASP 6.6.1, at 520 eV, without spin–orbit coupling. rev-vdW-DF2 relaxed the crystal, with its cell and in its starting symmetry unless a mode at Γ proved clearly unstable, and the free molecule. r²SCAN-D4, r²SCAN+rVV10 and, in all but the dearest crystals, PBE0-D4 are single points on those structures. The compound is taken to stay this crystal and to evaporate whole: melting, other crystal forms, the loss of a ligand and decomposition weren't calculated, so a value doesn't show that it can be sublimed. In a check against measurements, rev-vdW-DF2 met our marks for enthalpies and temperatures, but missed our mark for changes between like compounds. They're mostly halides, carbonyls, cyclopentadienyls and β-diketonates, with no amide or alkoxide. Some vibrations, single points and gases' shapes were redone after its first scores. On 69 measured crystals the enthalpy's mean error was 13% in rev-vdW-DF2, 13% in r²SCAN-D4, 19% in r²SCAN+rVV10 and 11% in PBE0-D4, with biases of +8%, +3%, +17% and +3%. Part of that is the measurements', as two of one compound differ by 13% on average, in the 39 that have several. In rev-vdW-DF2 the change between 92 like pairs was off by 14 kJ/mol (81% of its mean size), with the right sign in 40 of the 53 changes of 10 kJ/mol or more. On 29, the kelvins at which a measured pressure is reached were off by 8%, 12%, 8% and 12%, in that order of methods, and the pressures by a mean 1.0, 1.6, 1.0 and 1.7 powers of ten. For the 16 metal-organics, hypothetical packings included, log10 of the calculated pressure over the measured one averaged +1.2, +1.9, +0.1 and +2.4, and 9 M(acac)3's entropies of sublimation were 12 to 20% too high, which r²SCAN+rVV10's high enthalpies offset. Hypothetical packings were off by 24% in 25 enthalpies and 15% in 6 temperatures, in rev-vdW-DF2. The worst temperature, ZrBr4's, was off by -44%."], "members": [{"member": "V(C5H5)2 (C5H5 is c1cc[cH-]c1) in P2_1/c, COD 2101468", "note": "Free V(C5H5)2 has 1 mode under 15 cm⁻¹ in size. Unless it's only a group's turning, such a mode swings too far in the harmonic model, and each may overstate the pressure two to four times.", "rev-vdW-DF2": 83.9, "r²SCAN-D4": 76.0, "r²SCAN+rVV10": 88.5, "PBE0-D4": 74.3}, {"member": "V(C8H11)2 (C8H11 is CC1(C)C=C[CH-]C=C1) in P2_1/c, COD 8101983", "rev-vdW-DF2": 95.9, "r²SCAN-D4": 81.8, "r²SCAN+rVV10": 97.4, "PBE0-D4": 79.1}, {"member": "V(C11H16N)2 (C11H16N is CN1CCC(c2ccc[cH-]2)CC1) in P-1, COD 4076869", "rev-vdW-DF2": 155.8, "r²SCAN-D4": 138.9, "r²SCAN+rVV10": 164.5, "PBE0-D4": 130.0}, {"member": "V(C13H19)2 (C13H19 is C=C(C)[CH-]C1=CCC2CC1C2(C)C) in P2_12_12_1, COD 4080016", "rev-vdW-DF2": 136.6, "r²SCAN-D4": 116.4, "r²SCAN+rVV10": 139.9}, {"member": "V(C12H18N)2 (C12H18N is c1c[cH-]c(CCN2CCCCC2)c1) in P2_1/c, COD 4076870", "rev-vdW-DF2": 159.3, "r²SCAN-D4": 140.7, "r²SCAN+rVV10": 166.3, "PBE0-D4": 132.7}, {"member": "V(C11H21Si2)2 (C11H21Si2 is C[Si](C)(C)c1cc[c-]([Si](C)(C)C)c1) in C2/c, COD 2204241", "rev-vdW-DF2": 138.4, "r²SCAN-D4": 116.2, "r²SCAN+rVV10": 133.4, "PBE0-D4": 118.6}], "agreement": {"margin": 2.0, "all methods": {"on_each_member's_sign": {"agree": 6, "disagree": 0}, "on_each_pair's_order": {"agree": 13, "disagree": 0, "too_close_to_tell": 2}}, "r²SCAN-D4 against rev-vdW-DF2": {"on_each_member's_sign": {"agree": 6, "disagree": 0}, "on_each_pair's_order": {"agree": 13, "disagree": 0, "too_close_to_tell": 2}, "mean_difference": -16.7, "mean_absolute_difference_as_percent_of_the_mean_size": 13.0, "mean_absolute_difference_in_changes_between_members_as_percent_of_their_mean_size": 16.4}, "r²SCAN+rVV10 against rev-vdW-DF2": {"on_each_member's_sign": {"agree": 6, "disagree": 0}, "on_each_pair's_order": {"agree": 13, "disagree": 0, "too_close_to_tell": 2}, "mean_difference": 3.35, "mean_absolute_difference_as_percent_of_the_mean_size": 3.9, "mean_absolute_difference_in_changes_between_members_as_percent_of_their_mean_size": 15.5}, "PBE0-D4 against rev-vdW-DF2": {"on_each_member's_sign": {"agree": 5, "disagree": 0}, "on_each_pair's_order": {"agree": 10, "disagree": 0}, "mean_difference": -19.7, "mean_absolute_difference_as_percent_of_the_mean_size": 15.6, "mean_absolute_difference_in_changes_between_members_as_percent_of_their_mean_size": 20.4}}}, {"quantity": "the temperature at which the crystal's vapour pressure is 133 Pa, in K", "methods_and_checks": ["Plane-wave PAW DFT in VASP 6.6.1, at 520 eV, without spin–orbit coupling. rev-vdW-DF2 relaxed the crystal, with its cell and in its starting symmetry unless a mode at Γ proved clearly unstable, and the free molecule. r²SCAN-D4, r²SCAN+rVV10 and, in all but the dearest crystals, PBE0-D4 are single points on those structures. The compound is taken to stay this crystal and to evaporate whole: melting, other crystal forms, the loss of a ligand and decomposition weren't calculated, so a value doesn't show that it can be sublimed. Every method shares rev-vdW-DF2's harmonic vibrations. The crystal has no thermal expansion or disorder, which overstates the entropy of sublimation and the pressure. The gas is ideal, with one conformer and any mirror image. Above its melting point the real pressure is the liquid's, which is lower. In a check against measurements, rev-vdW-DF2 met our marks for enthalpies and temperatures, but missed our mark for changes between like compounds. They're mostly halides, carbonyls, cyclopentadienyls and β-diketonates, with no amide or alkoxide. Some vibrations, single points and gases' shapes were redone after its first scores. On 69 measured crystals the enthalpy's mean error was 13% in rev-vdW-DF2, 13% in r²SCAN-D4, 19% in r²SCAN+rVV10 and 11% in PBE0-D4, with biases of +8%, +3%, +17% and +3%. Part of that is the measurements', as two of one compound differ by 13% on average, in the 39 that have several. In rev-vdW-DF2 the change between 92 like pairs was off by 14 kJ/mol (81% of its mean size), with the right sign in 40 of the 53 changes of 10 kJ/mol or more. On 29, the kelvins at which a measured pressure is reached were off by 8%, 12%, 8% and 12%, in that order of methods, and the pressures by a mean 1.0, 1.6, 1.0 and 1.7 powers of ten. For the 16 metal-organics, hypothetical packings included, log10 of the calculated pressure over the measured one averaged +1.2, +1.9, +0.1 and +2.4, and 9 M(acac)3's entropies of sublimation were 12 to 20% too high, which r²SCAN+rVV10's high enthalpies offset. Hypothetical packings were off by 24% in 25 enthalpies and 15% in 6 temperatures, in rev-vdW-DF2. The worst temperature, ZrBr4's, was off by -44%."], "members": [{"member": "V(C5H5)2 (C5H5 is c1cc[cH-]c1) in P2_1/c, COD 2101468", "note": "Free V(C5H5)2 has 1 mode under 15 cm⁻¹ in size. Unless it's only a group's turning, such a mode swings too far in the harmonic model, and each may overstate the pressure two to four times.", "rev-vdW-DF2": 333.0, "r²SCAN-D4": 300.0, "r²SCAN+rVV10": 353.0, "PBE0-D4": 293.0}, {"member": "V(C11H21Si2)2 (C11H21Si2 is C[Si](C)(C)c1cc[c-]([Si](C)(C)C)c1) in C2/c, COD 2204241", "rev-vdW-DF2": 432.0, "r²SCAN-D4": 360.0, "r²SCAN+rVV10": 416.0, "PBE0-D4": 368.0}], "agreement": {"margin": 5.0, "all methods": {"on_each_member's_sign": {"agree": 2, "disagree": 0}, "on_each_pair's_order": {"agree": 1, "disagree": 0}}, "r²SCAN-D4 against rev-vdW-DF2": {"on_each_member's_sign": {"agree": 2, "disagree": 0}, "on_each_pair's_order": {"agree": 1, "disagree": 0}, "mean_difference": -52.5, "mean_absolute_difference_as_percent_of_the_mean_size": 13.7, "mean_absolute_difference_in_changes_between_members_as_percent_of_their_mean_size": 39.4}, "r²SCAN+rVV10 against rev-vdW-DF2": {"on_each_member's_sign": {"agree": 2, "disagree": 0}, "on_each_pair's_order": {"agree": 1, "disagree": 0}, "mean_difference": 2.0, "mean_absolute_difference_as_percent_of_the_mean_size": 4.7, "mean_absolute_difference_in_changes_between_members_as_percent_of_their_mean_size": 36.4}, "PBE0-D4 against rev-vdW-DF2": {"on_each_member's_sign": {"agree": 2, "disagree": 0}, "on_each_pair's_order": {"agree": 1, "disagree": 0}, "mean_difference": -52.0, "mean_absolute_difference_as_percent_of_the_mean_size": 13.6, "mean_absolute_difference_in_changes_between_members_as_percent_of_their_mean_size": 24.2}}}]}